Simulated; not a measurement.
{"formula": "K2SrNb6Cl18", "space_group": "R-3", "property": "surface energy and band edges", "of": {"face": "(0 1 -1 2)", "termination": "K, with 2 Cl at 0.22 Å beneath it as cut"}, "method": {"name": "r²SCAN on a slab, with HSE06 for the band edges that are marked so", "program": "dft", "known_error": "In our tests on ten faces, ionisation energies were on average 0.4 eV off in HSE06 and 0.8 in r²SCAN, and up to 1.1 and 1.7 too low (MgO), and seven faces' affinities 0.3 and 0.4 eV off on average, and up to 0.9 and 1.2; the surface energy is untested."}, "notes": ["The band edges are the crystal's own, and leave out the face's states in the gap.", "The cut breaks 10.4 K–Cl (3.31 to 3.67 Å) and 2.1 Nb–Cl (2.63 Å) bonds per nm², for the two new faces together.", "The slab is bare and stoichiometric. A learned potential (PET-OMat) chose its cut and starting positions, from which r²SCAN relaxed it, with its middle held. A reconstruction may have been missed.", "The remaining notes are on the crystal's structure and ground state.", "The gap of a halide in r²SCAN is typically 25 to 35% too narrow, by our tests."], "structure": {"cell": {"a": 9.397, "c": 26.126}, "sites": [["K", "6c", 0, 0, 0.2777], ["Sr", "3a", 0, 0, 0], ["Nb", "18f", 0.029, 0.1924, 0.5455], ["Cl", "18f", 0.0341, 0.2255, 0.3917], ["Cl", "18f", 0.0425, 0.2758, 0.937], ["Cl", "18f", 0.0727, 0.248, 0.1667]], "relaxed_in": "r²SCAN", "starting_structure": "a measured one from the Crystallography Open Database", "slab": {"atoms": 81, "thickness_A": 20.7, "surface_cell": {"a": 9.4, "b": 10.26, "gamma": 90.0}}}, "values": {"surface_energy_J_per_m2": 0.23, "ionisation_energy_eV": 4.81, "electron_affinity_eV": 3.62, "ionisation_energy_hse06_eV": 4.96, "electron_affinity_hse06_eV": 3.4, "gap_at_face_eV": 1.09, "empty_surface_states_below_conduction_bottom_eV": 0.11, "tensile_surface_stress_averaged_over_directions_N_per_m": 0.0, "outer_atoms_move_out_from_slab_middle_A": {"K": -0.53}}, "ground_state": {"method": "r²SCAN", "program": "dft", "energy_above_hull_meV_per_atom": 0, "magnetic_order": "none"}, "notes_on_the_results": {"notes": ["Another cut of this face gives 0.18 J/m²."]}, "run_times": {"this_property": ["The learned potential PET-OMat, first guess at the structure, which DFT may not use (27 atoms): 12 s on 4 vCPUs (AMD EPYC).", "The learned potential PET-OMat, screening and relaxations of candidate slabs, 5 runs: from 1.8 min (at most 128 atoms, 1 face) to 9.1 min (at most 128 atoms, 13 faces) on 16 vCPUs, summing to 19 min.", "r²SCAN relaxation in a fixed cell, 10 runs (cell with vacuum): from 26 s (54 atoms, 4 k-points, 6 steps) to 2.4 min (162 atoms, 6 k-points, 4 steps) on 16 vCPUs, summing to 13 min.", "r²SCAN single point, 21 runs: from 12 s (54 atoms, 16 k-points) to 12 min (162 atoms, 24 k-points, cell with vacuum) on 16 vCPUs, summing to 32 min.", "r²SCAN single point, 2 runs (27 atoms, 24 k-points): 46 to 47 s each on 4 vCPUs (Intel Xeon).", "r²SCAN single point with band energies, 5 runs (bands at 14 k-points, cell with vacuum): from 71 s (81 atoms, 6 k-points) to 4.7 min (162 atoms, 6 k-points) on 16 vCPUs, summing to 12 min.", "r²SCAN single point with band energies, 2 runs (27 atoms, bands at 1 k-point): 19 s (16 k-points) and 20 s (25 k-points) on 4 vCPUs (Intel Xeon).", "HSE06 single point with band energies (27 atoms, 25 k-points, bands at 2 k-points): 41 s on 16 vCPUs (AMD EPYC).", "HSE06 single point, 5 runs (cell with vacuum): from 1.8 min (54 atoms, 4 k-points) to 4.8 min (108 atoms, 2 k-points) on 16 vCPUs, summing to 16 min.", "Together these used 25 vCPU-hours.", "These runs were for 6 cuts of its faces together."]}}